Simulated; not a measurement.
{"material": "amorphous SiO₂/largely crystalline HfO₂ with an oxide layer of 50% Ac and 50% Ce, at 3.6×10¹⁴ cations/cm²", "family": "thinner and thicker dipole layers between amorphous silica and largely crystalline hafnia", "design": {"dopant": "Ce", "codopant": "Ac", "share": 50, "cations": 4}, "added_cations_1e14_per_cm2": {"Ac": 1.81, "Ce": 1.81}, "method": "Learned potentials made this structure. NEP89 quenched the two films, and PET-MAD relaxed them, and then, with every mass set to 25 u, melted the middle of the stack at 5000 K, held it at 3200 K for 4.5 ps, cooled it to 1400 K in 9 ps and then to 100 K, and relaxed it. r²SCAN at 500 eV (PAW, Γ point, dipole correction) then relaxed it for up to 12 steps, towards 0.12 eV/Å. Atoms tagged 0 stayed where the potentials put them, and those tagged 2 moved as one body. The undoped stacks' and crystalline oxides' values were calculated beforehand in the DFT code, with the same PAW files. A threshold shift is the vacuum step of a blank, which is the same stack with a layer of HfO₂, less this stack's. The blank's layer has as many cations as this one. What HSE06 adds to the blank is taken from a blank with eight. No cell was tested for whether bonds still join the silica to the hafnia.", "check_against_measurements": "At this dose the method failed its check. With La, Al and Y, mean shifts from the blank were 0.165 V off, where predicting no shift gives 0.166, though the three came out in the measured order. From the stack with no layer, which wasn't the check's zero, they were 0.05 V off. The measured values were interpolated or scaled from other doses, and the other elements and quantities are unchecked at this one. No measured shift was compared for Ac. No measured shift was compared for Ce.", "limits": "There is no silicon channel, gate metal or fixed charge, and the layer was put at the interface by hand. The potentials have no explicit long-range electrostatics. PET-MAD's energies favour large dipoles more than r²SCAN's do, so it probably exaggerates differences between layers. The slab's free faces can set its gap. The melt's height is fixed by an assumed volume for each oxide, which the added thickness mostly repeats.", "note": "This is one small glass. Its step scatters from glass to glass by 0.6 to 1.2 V, depending on the layer, so only the mean of many is a prediction. A state's shares are as the DFT code divides it among the atoms, and another division would give other shares.", "zero_of_the_shifts": "The blank only adds HfO₂ to HfO₂, which should shift nothing, yet its vacuum step lies 0.21 ± 0.05 V from that of the stack with no layer, for an unknown cause. So the zero of these shifts is unsure by about that much, and those from the blank were mostly more negative than the measured ones.", "threshold_shift_of_all_cells_V": {"mean": -0.385, "standard_error": 0.079, "cells": 124, "mean_from_the_stack_with_no_layer": -0.179}, "r2SCAN": {"vacuum_step_hafnia_less_silica_eV": -0.908, "slab_gap_eV": 1.788, "highest_filled_state_shares": {"O": 0.95, "Si": 0.0, "Hf": 0.05, "Ac": 0.0, "Ce": 0.01}, "lowest_empty_state_shares": {"O": 0.03, "Si": 0.0, "Hf": 0.0, "Ac": 0.0, "Ce": 0.96}, "threshold_shift_V": -0.759, "largest_force_left_eV_per_angstrom": 0.057, "dopants": {"Ac": {"effective_coordination_number": 5.26, "oxygen_bond_angstrom": 2.56, "share_of_its_oxygens_on_Si": 0.2, "share_of_its_oxygens_on_Hf": 0.7}, "Ce": {"effective_coordination_number": 4.62, "oxygen_bond_angstrom": 2.211, "share_of_its_oxygens_on_Si": 0.27, "share_of_its_oxygens_on_Hf": 0.64}}, "Si_O_Si_bridges": 46, "oxygens_on_one_Si": 4, "O_O_bonds": 0}, "structure_from_the_learned_potentials": {"cell_angstrom": [10.5, 10.5, 28.0], "elements": "O O O Si O O Si O O Si Si Si O O Si Si O Si O Si O Si Si Si O O Si O Si O O O Si Si O O Si O O Si O O Si O O O O O O O O O O Si O Si Si O O Si O O O O O O O O Si O O O O O O O Hf Hf Hf Hf Hf Hf O Hf O Hf O O O O Hf O Hf O O O Hf O O Hf O O O O O O Hf Hf O O O O Hf Hf O O O O O O O O O O Hf O O O O O Hf Hf Hf Hf O Hf O Hf O O O O O Hf O O Ac O O O Ce Ac O O Ce", "tags": "10010000100000111011110111110010001010000100001011110011000110000111010121122221211111121222112222112211111121212121211121222121221122221212122111111111111", "positions_angstrom": [[0.495, 9.932, 13.237], [1.394, 6.51, 7.376], [8.62, 4.161, 5.119], [0.658, 6.487, 10.888], [8.257, 10.079, 8.659], [5.277, 7.773, 5.591], [3.845, 8.242, 6.159], [9.301, 0.424, 6.557], [4.704, 8.472, 9.991], [4.896, 7.31, 8.869], [1.675, 0.043, 8.744], [8.517, 4.153, 8.247], [9.757, 8.275, 7.29], [2.667, 0.768, 7.708], [8.384, 9.942, 10.25], [6.475, 1.46, 10.834], [5.887, 2.5, 11.936], [6.628, 7.547, 6.445], [4.551, 5.951, 9.672], [4.068, 9.78, 10.718], [4.075, 2.405, 9.96], [7.459, 7.869, 12.07], [4.367, 3.67, 6.162], [4.535, 8.05, 13.081], [9.883, 9.645, 10.784], [10.136, 5.385, 11.447], [8.552, 5.01, 11.33], [0.733, 7.704, 11.958], [2.022, 5.938, 5.994], [6.277, 7.185, 8.012], [7.439, 8.7, 10.697], [3.202, 4.806, 6.027], [3.911, 0.792, 6.697], [8.727, 9.536, 7.208], [6.566, 2.302, 9.441], [3.847, 7.892, 7.763], [10.266, 8.98, 12.222], [3.892, 2.138, 5.739], [4.679, 3.568, 7.751], [0.535, 7.675, 8.097], [0.061, 2.708, 6.288], [8.183, 3.95, 12.449], [7.195, 4.681, 5.789], [7.486, 8.92, 6.377], [1.434, 8.998, 8.341], [0.747, 5.16, 5.277], [8.813, 8.395, 12.888], [3.81, 9.864, 5.916], [0.048, 7.052, 9.503], [7.902, 0.767, 11.061], [6.203, 8.169, 13.061], [5.346, 0.29, 10.713], [7.202, 4.192, 7.327], [10.064, 4.243, 5.938], [7.595, 6.306, 11.753], [3.708, 5.742, 11.059], [5.148, 2.332, 8.68], [7.341, 6.294, 5.728], [0.371, 0.977, 8.543], [4.258, 2.737, 11.568], [2.651, 10.359, 10.106], [2.702, 7.331, 5.404], [9.688, 4.899, 7.39], [8.979, 2.593, 8.364], [5.714, 4.137, 5.311], [2.145, 5.917, 10.698], [3.961, 4.304, 11.696], [8.282, 4.73, 9.739], [9.943, 1.676, 7.412], [4.195, 6.709, 12.244], [5.21, 1.019, 7.693], [3.856, 9.318, 12.28], [9.948, 0.934, 22.881], [8.375, 1.457, 17.077], [1.162, 1.681, 17.184], [1.199, 3.327, 20.865], [2.951, 4.744, 21.346], [1.198, 2.081, 22.453], [8.204, 7.326, 22.456], [10.011, 5.461, 17.21], [6.451, 4.745, 21.346], [8.258, 2.937, 18.725], [6.367, 2.028, 18.566], [7.968, 8.574, 18.753], [1.389, 7.328, 15.401], [2.977, 0.664, 17.487], [6.152, 1.534, 15.086], [8.21, 8.575, 20.874], [8.159, 4.259, 17.114], [1.2, 5.854, 21.066], [9.951, 9.99, 21.359], [1.202, 8.576, 20.873], [4.23, 1.992, 14.695], [0.465, 6.842, 18.201], [9.954, 8.622, 22.836], [2.95, 8.624, 22.829], [8.2, 2.079, 22.451], [2.948, 3.377, 22.821], [6.226, 7.306, 18.746], [6.685, 5.706, 17.596], [9.949, 3.375, 22.826], [4.699, 0.606, 21.062], [9.868, 9.538, 18.98], [1.19, 4.385, 16.994], [9.98, 1.874, 19.009], [3.241, 7.454, 18.082], [4.714, 8.657, 18.761], [1.24, 3.173, 18.707], [4.702, 5.858, 21.058], [4.464, 3.947, 14.658], [6.448, 3.376, 22.817], [2.912, 4.467, 19.233], [2.948, 9.992, 21.355], [6.396, 0.764, 16.983], [2.955, 6.182, 22.874], [6.547, 4.447, 19.261], [8.202, 0.602, 21.067], [9.912, 4.429, 19.103], [2.923, 0.576, 15.35], [2.97, 2.002, 18.991], [2.95, 0.936, 22.877], [9.416, 6.093, 15.343], [1.198, 0.604, 21.068], [4.697, 3.332, 20.863], [6.449, 9.993, 21.354], [7.473, 9.417, 16.953], [6.452, 6.182, 22.874], [6.46, 9.834, 19.284], [8.206, 3.327, 20.865], [8.202, 5.855, 21.062], [10.104, 0.424, 17.413], [4.611, 3.328, 18.705], [4.698, 2.082, 22.447], [4.703, 7.328, 22.452], [9.95, 6.18, 22.878], [9.951, 4.742, 21.351], [4.74, 9.998, 17.257], [1.202, 7.327, 22.457], [4.379, 2.126, 16.896], [6.453, 8.624, 22.826], [3.018, 9.81, 19.268], [4.701, 8.58, 20.87], [6.447, 0.935, 22.875], [1.491, 8.329, 18.731], [6.635, 6.237, 15.628], [8.461, 6.964, 17.627], [6.949, 4.13, 14.422], [1.489, 9.652, 17.226], [9.864, 9.54, 15.814], [3.885, 7.955, 14.533], [1.745, 9.182, 14.862], [3.162, 5.803, 15.986], [4.9, 4.82, 17.337], [3.555, 1.915, 12.745], [8.497, 7.928, 15.43]]}, "structure_after_r2SCAN": {"cell_angstrom": [10.5, 10.5, 28.0], "elements": "O O O Si O O Si O O Si Si Si O O Si Si O Si O Si O Si Si Si O O Si O Si O O O Si Si O O Si O O Si O O Si O O O O O O O O O O Si O Si Si O O Si O O O O O O O O Si O O O O O O O Hf Hf Hf Hf Hf Hf O Hf O Hf O O O O Hf O Hf O O O Hf O O Hf O O O O O O Hf Hf O O O O Hf Hf O O O O O O O O O O Hf O O O O O Hf Hf Hf Hf O Hf O Hf O O O O O Hf O O Ac O O O Ce Ac O O Ce", "tags": "10010000100000111011110111110010001010000100001011110011000110000111010121122221211111121222112222112211111121212121211121222121221122221212122111111111111", "positions_angstrom": [[0.474, 9.986, 13.168], [1.394, 6.51, 7.376], [8.62, 4.161, 5.119], [0.655, 6.508, 10.874], [8.257, 10.079, 8.659], [5.277, 7.773, 5.591], [3.845, 8.242, 6.159], [9.301, 0.424, 6.557], [4.691, 8.463, 9.986], [4.896, 7.31, 8.869], [1.675, 0.043, 8.744], [8.517, 4.153, 8.247], [9.757, 8.275, 7.29], [2.667, 0.768, 7.708], [8.358, 9.917, 10.24], [6.444, 1.447, 10.846], [5.813, 2.485, 11.933], [6.628, 7.547, 6.445], [4.563, 5.929, 9.632], [4.048, 9.77, 10.714], [4.049, 2.373, 9.912], [7.477, 7.82, 12.0], [4.367, 3.67, 6.162], [4.569, 8.002, 13.023], [9.875, 9.649, 10.726], [10.165, 5.38, 11.431], [8.593, 4.964, 11.298], [0.73, 7.732, 11.935], [2.022, 5.938, 5.994], [6.277, 7.185, 8.012], [7.449, 8.617, 10.611], [3.202, 4.806, 6.027], [3.911, 0.792, 6.697], [8.727, 9.536, 7.208], [6.556, 2.301, 9.46], [3.847, 7.892, 7.763], [10.262, 9.016, 12.172], [3.892, 2.138, 5.739], [4.679, 3.568, 7.751], [0.535, 7.675, 8.097], [0.061, 2.708, 6.288], [8.244, 3.801, 12.298], [7.195, 4.681, 5.789], [7.486, 8.92, 6.377], [1.434, 8.998, 8.341], [0.747, 5.16, 5.277], [8.812, 8.402, 12.799], [3.81, 9.864, 5.916], [0.026, 7.058, 9.492], [7.848, 0.709, 11.084], [6.229, 8.158, 12.987], [5.324, 0.271, 10.704], [7.202, 4.192, 7.327], [10.064, 4.243, 5.938], [7.633, 6.24, 11.795], [3.698, 5.721, 11.002], [5.148, 2.332, 8.68], [7.341, 6.294, 5.728], [0.371, 0.977, 8.543], [4.182, 2.704, 11.518], [2.633, 10.349, 10.108], [2.702, 7.331, 5.404], [9.688, 4.899, 7.39], [8.979, 2.593, 8.364], [5.714, 4.137, 5.311], [2.153, 5.992, 10.645], [3.828, 4.26, 11.61], [8.287, 4.774, 9.707], [9.943, 1.676, 7.412], [4.252, 6.66, 12.179], [5.21, 1.019, 7.693], [3.846, 9.271, 12.264], [9.944, 0.874, 22.638], [8.346, 1.359, 16.891], [1.154, 1.609, 16.948], [1.195, 3.267, 20.622], [2.947, 4.684, 21.103], [1.195, 2.021, 22.21], [8.201, 7.266, 22.213], [9.998, 5.397, 16.966], [6.447, 4.685, 21.102], [8.25, 2.862, 18.499], [6.353, 1.967, 18.373], [7.96, 8.506, 18.524], [1.365, 7.221, 15.181], [2.958, 0.584, 17.278], [6.174, 1.367, 14.898], [8.206, 8.515, 20.63], [8.142, 4.179, 16.872], [1.196, 5.794, 20.822], [9.948, 9.93, 21.116], [1.198, 8.516, 20.63], [4.273, 1.876, 14.526], [0.429, 6.79, 17.97], [9.951, 8.562, 22.592], [2.946, 8.564, 22.586], [8.196, 2.019, 22.208], [2.944, 3.317, 22.578], [6.215, 7.242, 18.536], [6.676, 5.643, 17.406], [9.945, 3.315, 22.583], [4.696, 0.546, 20.819], [9.846, 9.489, 18.765], [1.164, 4.317, 16.753], [9.983, 1.815, 18.781], [3.22, 7.392, 17.845], [4.696, 8.575, 18.526], [1.23, 3.113, 18.464], [4.698, 5.798, 20.815], [4.558, 3.804, 14.47], [6.444, 3.315, 22.574], [2.906, 4.409, 18.983], [2.944, 9.932, 21.112], [6.373, 0.659, 16.818], [2.951, 6.121, 22.631], [6.566, 4.382, 19.036], [8.198, 0.542, 20.824], [9.892, 4.37, 18.854], [2.93, 0.464, 15.156], [2.953, 1.938, 18.766], [2.946, 0.876, 22.634], [9.339, 5.982, 15.106], [1.194, 0.544, 20.825], [4.694, 3.272, 20.619], [6.446, 9.933, 21.111], [7.413, 9.302, 16.729], [6.448, 6.122, 22.63], [6.454, 9.786, 19.03], [8.202, 3.267, 20.622], [8.199, 5.795, 20.819], [10.097, 0.354, 17.194], [4.603, 3.247, 18.478], [4.695, 2.022, 22.204], [4.699, 7.268, 22.209], [9.947, 6.12, 22.635], [9.948, 4.682, 21.107], [4.715, 9.898, 17.025], [1.198, 7.267, 22.214], [4.389, 2.013, 16.693], [6.449, 8.564, 22.583], [3.01, 9.744, 19.031], [4.697, 8.52, 20.627], [6.444, 0.875, 22.632], [1.48, 8.248, 18.501], [6.604, 6.22, 15.456], [8.45, 6.882, 17.425], [7.084, 3.991, 14.34], [1.459, 9.581, 17.01], [9.801, 9.421, 15.659], [3.929, 7.886, 14.471], [1.768, 9.085, 14.707], [3.192, 5.688, 15.751], [4.925, 4.712, 17.115], [3.453, 1.823, 12.619], [8.392, 7.839, 15.236]]}, "run_times": ["melt and quench of 2 cells with the learned potential PET-MAD, 64 runs (155 atoms): 1,849 to 4,348 s each on 4 vCPUs (AMD EPYC, Intel Xeon).", "r²SCAN relaxation, 128 runs (155 atoms): 403 to 8,822 s each on 16 vCPUs (AMD EPYC, Intel Xeon).", "HSE06 single point, 4 runs (155 atoms): 722 to 1,228 s each on 16 vCPUs (AMD EPYC, Intel Xeon)."]}